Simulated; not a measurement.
{"material": "amorphous Ta₆₁Al₁₉Nb₁₂Si₈ oxide", "family": "optical oxide films and glasses", "design": {"base": "Ta", "second": "Si", "second_percent": 8, "third": "Nb", "third_percent": 12, "fourth": "Al", "fourth_percent": 19}, "nominal_atomic_percent": {"Al": 5.81, "Nb": 3.67, "O": 69.42, "Si": 2.45, "Ta": 18.65}, "method": "One cell of this glass, which learned potentials quenched from the melt and DFT then relaxed. One cell's values scatter about the glass's. Springs kept the hot anions from pairing. So fast a quench leaves more disorder than a real glass has, and the composition may really crystallise or unmix. VASP then calculated the cells in r²SCAN+rVV10 at one k-point, without spin. A cell counts as relaxed if no force is over 0.15 eV/Å. A learned potential proposes how the ions follow a strain or a field, and directions in which it slides are pinned. That can leave one cell's modulus a fifth too high. The moduli are Voigt's averages, an upper bound. Neighbours are counted within 1.32 times the cation's usual distance to its three nearest anions, and their means are over the cations. The mean bond length averages each kind of bond's median. The formation energy is from the elements' crystals and molecules, whose runs had their own cutoff and k-meshes, with no correction. The electrons' responses are plain r²SCAN's. The spectrum is of independent electrons on a finer mesh, with the empty bands raised by HSE06's shift. Tauc's line is fitted where α is 30,000 to 200,000 per cm, and no gap is given where it ends well below the cells' lowest transitions. The index is at 633 nm, from ε∞ in a finite field, with that spectrum's dispersion.", "check_against_measurements": {"summary": "Against measurements on dense films and bulk glasses of oxides and oxynitrides, this method's mean error, and its root-mean-square error in a change, were: density 1% low and 5% (45 cases); Young's modulus 18% low and 21% (29 cases); index 1% high and 3% (34 cases); dielectric constant κ 3% low and 37% (76 cases); Tauc gap 13% low and 23% (31 cases, and 1 with no value). Over amorphous materials of all sorts, they were 1% high and 2% for 50 bond lengths, and 1% high and 13% for 53 coordination numbers. No formation energy or thermal conductivity was compared.", "properties": {"density": {"bar": "met", "least_change_taken_as_resolved": "12%"}, "Young's modulus": {"bar": "missed, with an error in a change of 21% (23% among films), against a bar of 11% and 64% for predicting no change", "least_change_taken_as_resolved": "26%"}, "refractive index": {"bar": "missed, with an error in a change of 4.1% among films, against a bar of 3.5% and 19% for predicting no change", "least_change_taken_as_resolved": "7%"}, "dielectric constant κ": {"bar": "missed, with an error in a change of 37% (45% among films), against a bar of 15% and 90% for predicting no change", "least_change_taken_as_resolved": "57%"}, "Tauc gap": {"bar": "missed, with an error in a change of 23%, against a bar of 9% and 39% for predicting no change", "least_change_taken_as_resolved": "26%"}, "mean bond length": {"bar": "missed, with an error in a change of 2.7% among films, against a bar of 2% and 22% for predicting no change", "least_change_taken_as_resolved": "4%"}, "mean coordination number": {"bar": "missed, with an error in a change of 13% (15% among films), against a bar of 10% and 69% for predicting no change", "least_change_taken_as_resolved": "17%"}}}, "atoms_in_the_cell": {"Al": 6, "Nb": 3, "O": 68, "Si": 2, "Ta": 19}, "density_g_per_cm3": 6.381, "youngs_modulus_gpa": 105.692, "mean_coordination": 5.4, "mean_bond_length_angstrom": 1.915, "formation_energy_ev_per_atom": -3.019, "bulk_modulus_gpa": 75.693, "shear_modulus_gpa": 41.701, "failures": [], "structure_from_the_learned_potential": {"cubic_cell_side_angstrom": 11.01, "positions_angstrom": {"Al": [[11.005, 7.987, 2.903], [5.336, 5.214, 0.118], [6.58, 3.539, 2.686], [7.318, 2.76, 10.975], [0.865, 5.517, 3.894], [6.312, 4.978, 5.539]], "Nb": [[3.51, 9.216, 10.283], [5.313, 10.983, 5.718], [10.138, 3.663, 1.679]], "O": [[5.025, 8.907, 9.181], [1.635, 10.619, 1.865], [2.817, 4.033, 7.791], [9.772, 2.407, 5.232], [6.379, 10.083, 7.128], [7.259, 10.016, 2.018], [9.963, 7.199, 7.541], [2.363, 5.259, 10.053], [4.286, 6.922, 7.243], [5.145, 10.359, 3.762], [3.025, 10.959, 10.546], [0.397, 6.977, 9.966], [4.879, 3.952, 2.993], [7.039, 0.972, 5.498], [2.362, 8.623, 8.978], [6.412, 1.716, 2.912], [4.592, 4.362, 5.912], [1.933, 5.452, 2.423], [7.379, 3.101, 9.213], [2.81, 7.91, 0.491], [0.564, 0.626, 4.083], [5.275, 9.54, 0.614], [9.067, 5.463, 9.643], [0.595, 0.797, 10.455], [1.821, 2.474, 5.994], [2.981, 2.689, 0.814], [9.906, 1.707, 8.477], [2.168, 5.548, 5.056], [4.427, 1.639, 5.4], [5.922, 6.856, 10.978], [9.205, 4.268, 7.385], [8.482, 7.939, 0.065], [9.034, 5.467, 1.484], [8.472, 3.103, 2.585], [5.082, 2.555, 7.945], [8.842, 0.596, 3.436], [2.071, 1.411, 8.35], [3.868, 8.297, 3.048], [1.208, 8.55, 6.507], [0.468, 0.185, 6.659], [9.534, 8.797, 2.436], [0.346, 2.232, 1.558], [10.961, 4.006, 3.546], [9.989, 9.55, 4.963], [6.673, 4.724, 7.323], [4.031, 0.14, 7.238], [9.109, 3.004, 10.993], [7.122, 7.363, 7.938], [7.214, 8.907, 4.595], [1.322, 8.956, 3.578], [0.376, 3.903, 8.993], [0.302, 7.269, 1.323], [10.777, 6.765, 4.048], [0.206, 4.859, 0.561], [2.751, 10.522, 4.876], [5.233, 4.582, 9.545], [4.813, 8.88, 5.743], [6.471, 4.017, 0.924], [3.893, 0.446, 1.966], [1.551, 6.096, 7.718], [7.934, 6.034, 5.626], [6.463, 1.267, 0.306], [3.797, 5.377, 0.978], [10.971, 9.684, 8.753], [7.028, 3.742, 4.474], [2.229, 2.87, 3.453], [6.53, 7.476, 2.48], [5.498, 6.422, 4.783]], "Si": [[1.676, 4.791, 8.698], [6.035, 3.751, 8.462]], "Ta": [[3.054, 10.014, 3.127], [8.451, 6.075, 7.336], [1.864, 6.25, 0.576], [8.135, 2.061, 4.427], [3.486, 1.957, 7.068], [5.512, 8.088, 4.059], [1.859, 1.079, 0.771], [0.599, 7.95, 8.253], [5.838, 0.315, 1.787], [0.823, 9.933, 5.292], [9.535, 3.502, 9.039], [3.3, 5.504, 6.509], [0.683, 2.357, 4.564], [8.608, 9.765, 3.666], [9.738, 6.493, 0.132], [6.728, 8.254, 0.833], [5.627, 8.392, 7.521], [0.396, 0.555, 8.53], [3.232, 3.901, 2.248]]}}, "structure_relaxed_by_dft": {"cubic_cell_side_angstrom": 10.934, "positions_angstrom": {"Al": [[10.781, 7.904, 2.937], [5.307, 5.186, 0.125], [6.53, 3.504, 2.687], [7.296, 2.707, 10.913], [0.865, 5.477, 3.896], [6.197, 4.811, 5.525]], "Nb": [[3.512, 9.209, 10.207], [5.198, 10.784, 5.631], [10.08, 3.66, 1.644]], "O": [[5.099, 8.93, 9.203], [1.606, 10.446, 1.717], [2.886, 4.057, 7.725], [9.718, 2.318, 5.189], [6.302, 10.033, 7.054], [7.131, 9.929, 2.088], [9.937, 7.147, 7.409], [2.383, 5.308, 9.98], [4.328, 6.828, 7.423], [5.016, 10.088, 3.653], [3.106, 0.037, 10.427], [0.404, 6.981, 9.889], [4.886, 4.046, 3.038], [7.153, 0.531, 5.123], [2.402, 8.586, 8.889], [6.316, 1.692, 2.861], [4.513, 4.051, 5.963], [1.893, 5.448, 2.406], [7.386, 3.099, 9.166], [2.751, 7.95, 0.524], [0.61, 0.623, 3.937], [5.165, 9.418, 0.726], [8.999, 5.462, 9.539], [0.682, 0.856, 10.361], [1.904, 2.547, 5.888], [3.061, 2.722, 0.807], [9.894, 1.744, 8.416], [2.204, 5.506, 5.003], [4.588, 1.596, 5.268], [5.924, 6.812, 10.908], [9.154, 4.245, 7.259], [8.417, 7.942, 0.129], [8.962, 5.452, 1.471], [8.392, 3.096, 2.553], [5.156, 2.447, 7.944], [8.898, 0.606, 3.2], [2.144, 1.523, 8.224], [3.688, 8.06, 3.131], [1.254, 8.549, 6.414], [0.511, 0.351, 6.533], [9.248, 8.659, 2.654], [0.396, 2.256, 1.546], [10.876, 3.975, 3.532], [9.817, 9.61, 5.068], [6.623, 4.691, 7.283], [3.945, 0.173, 7.082], [9.081, 2.985, 10.921], [7.148, 7.34, 7.908], [7.016, 8.726, 4.636], [1.176, 8.913, 3.543], [0.414, 3.967, 8.877], [0.227, 7.266, 1.339], [10.664, 6.685, 4.102], [0.204, 4.855, 0.537], [2.736, 10.431, 4.784], [5.188, 4.529, 9.497], [4.648, 8.73, 5.788], [6.42, 3.965, 0.919], [3.778, 0.474, 1.992], [1.646, 6.12, 7.601], [7.741, 5.993, 5.502], [6.417, 1.21, 0.272], [3.782, 5.423, 0.995], [0.036, 9.68, 8.61], [6.972, 3.59, 4.501], [2.229, 2.864, 3.395], [6.359, 7.281, 2.549], [5.113, 6.227, 5.001]], "Si": [[1.742, 4.823, 8.604], [6.024, 3.709, 8.438]], "Ta": [[2.956, 9.84, 3.048], [8.397, 6.045, 7.182], [1.842, 6.274, 0.576], [8.123, 1.947, 4.301], [3.58, 2.081, 6.911], [5.336, 7.897, 4.106], [1.916, 1.1, 0.798], [0.637, 7.928, 8.136], [5.725, 0.291, 1.752], [0.769, 9.941, 5.238], [9.499, 3.538, 8.95], [3.405, 5.516, 6.404], [0.689, 2.335, 4.528], [8.395, 9.787, 3.815], [9.662, 6.497, 0.114], [6.672, 8.174, 0.953], [5.608, 8.322, 7.535], [0.501, 0.642, 8.447], [3.244, 3.933, 2.248]]}}, "run_times": ["melt and quench on the learned potential PET-MAD-S 1.6 (with VASP's single points, to correct its pressure), 6 runs (98 to 101 atoms): 5,911 to 6,876 s each on 4 vCPUs (Intel Xeon).", "r²SCAN+rVV10 relaxation in VASP, 6 runs (98 to 101 atoms): 405 to 1,958 s each on 16 vCPUs (AMD EPYC, Intel Xeon).", "r²SCAN response to a field in VASP, 4 runs (98 to 101 atoms): 1,965 to 2,345 s each on 16 vCPUs (AMD EPYC, Intel Xeon).", "r²SCAN+rVV10 force constants in VASP, 4 runs (98 to 101 atoms): 580 to 1,110 s each on 16 vCPUs (AMD EPYC, Intel Xeon).", "r²SCAN+rVV10 elastic constants in VASP, 6 runs (98 to 101 atoms): 863 to 1,711 s each on 16 vCPUs (AMD EPYC, Intel Xeon).", "HSE06 levels in VASP, 4 runs (98 to 101 atoms): 237 to 411 s each on 16 vCPUs (AMD EPYC).", "r²SCAN optical spectrum in VASP, 4 runs (98 to 101 atoms): 553 to 1,627 s each on 16 vCPUs (AMD EPYC, Intel Xeon)."]}